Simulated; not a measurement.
{"formula": "TiH2", "space_group": "I4/mmm", "property": "relaxed structure and formation energy", "method": {"name": "r²SCAN", "program": "dft", "known_error": "On compounds other than oxides and halides in our tests, it missed measured formation enthalpies by 0.06 eV per atom and volumes by 1.6% on average. Its competing phases and elements may have used one too. Put on one zero, their energies agreed within 0.13 meV per atom in nine of ten, but about one magnetic run in fifty ended in another state."}, "notes": ["A learned potential took the relaxation's first steps, and DFT finished it. No distortion of lower symmetry was looked for, except any that an order of spins or orbitals brings, so the crystal may be unstable against one.", "The hull is built from a list of measured and predicted phases of these elements, in the same method. Most of those were relaxed by a learned potential and then loosely by DFT, which in a few left the potential's cell as it was.", "In our tests the cohesive energies of 22 transition metals missed by 0.4 eV per atom on average, and a compound carries its elements' errors in proportion.", "The states at the Fermi level are averaged over about 0.1 eV.", "The formation energy leaves out zero-point energy, which matters with so much hydrogen.", "The formation energy is relative to ω-Ti (lower in r²SCAN than its usual form) and H₂ molecules."], "structure": {"cell": {"a": 3.195, "c": 4.171}, "sites": [["Ti", "2a", 0, 0, 0], ["H", "4d", 0, 0.5, 0.25]], "relaxed_in": "r²SCAN", "before_relaxation": {"source": "a measured one, of the deuterated compound, from the Crystallography Open Database", "space_group": "I4/mmm", "cell": {"a": 3.193, "c": 4.267}, "sites": [["Ti", "2a", 0, 0, 0], ["H", "4d", 0, 0.5, 0.25]]}}, "values": {"formation_energy_eV_per_atom": -0.544, "energy_above_hull_meV_per_atom": 0, "cohesive_energy_eV_per_atom": 3.66, "band_gap_eV": 0.0, "states_at_fermi_level_per_eV_per_atom": 0.29, "unenhanced_sommerfeld_coefficient_mJ_per_K2_per_mol_of_atoms": 0.67, "density_g_per_cm3": 3.89, "volume_Å3_per_atom": 7.1, "magnetic_order": "none", "dimensions_of_bonding": 3, "is_polar": false, "nearest_neighbours_Å": {"Ti–H": 1.91}, "neighbours": {"Ti": "8 H at 1.91 Å and 12 Ti (8 at 3.07 and 4 at 3.20 Å) [TiH₈ cube]", "H": "4 Ti at 1.91 Å"}, "lowest_mixture_of_other_formulas": [{"formula": "Ti4H7", "space_group": "P-43m", "share_of_atoms": 0.611, "formation_energy_eV_per_atom": -0.521, "structure_is_from": "the Materials Project"}, {"formula": "Ti2H5", "space_group": "R-3m", "share_of_atoms": 0.389, "formation_energy_eV_per_atom": -0.418, "structure_is_from": "OQMD"}], "energy_above_that_mixture_meV_per_atom": -64}, "measured": ["Measured at an unlisted temperature: a = 3.193 Å and c = 4.267 Å (Yakel, Acta Crystallographica 11, 46, 1958; COD 2310984). That crystal had deuterium in place of hydrogen. The relaxed volume is 2.1% smaller.", "The measured enthalpy of formation is −0.499 eV per atom, the most negative of five values that differ by 15%, taken here to be of the form with space group I4/mmm (quoted by Er et al., arXiv:0910.1003, 2009).", "The measured bulk modulus is 142 ± 7 GPa, from a fit up to 90 GPa, partly nonhydrostatic, by x-ray diffraction under pressure (from a paper on the web site osti.gov).", "The measured heat capacity is 10.04 J/(K·mol of atoms) (quoted by Wang et al., Polymers, 2021).", "A measured enthalpy of formation is usually for about 298 K, and from the elements in their standard states. It includes zero-point motion and the heat that the compound and its elements take up from 0 K, which a calculated formation energy leaves out.", "Measured on TiH2 (phase not stated): Sommerfeld coefficient 1.5 mJ/(K²·mol of atoms).", "Measured on TiH2 (Fm-3m): band gap 0 eV (metallic, no gap).", "Measured on TiH2 (phase not stated): cohesive energy 3.59 eV per atom.", "Measured: density 3.9 g/cm³ (tetragonal).", "Measured: density 3.91 g/cm³ (face-centred tetragonal).", "Measured: formation enthalpy -144.3 kJ/mol (298.15 K).", "Measured: formation enthalpy -0.4985 eV/atom (298.15 K).", "Measured: volume 7.25 Å³/atom (diffraction)."], "notes_on_the_results": {"notes": ["Through its 8 H, Ti shares edges with 12 Ti.", "Another structure of this formula, one from the Materials Project in space group Fm-3m, lies 3 meV per atom above the crystal, which counts as a tie, and has nearly the same volume.", "The relaxed crystal is itself among the listed phases, one from the Materials Project, and the Materials Project or the COD lists a sample in its space group.", "No lower state came from starting with parallel or opposed spins.", "Its electrons could fill whole bands, but these overlap the next by at least 0.83 eV."]}, "run_times": {"relaxation_and_ground_state": ["r²SCAN single point, 9 runs: from 3 s (3 atoms, 12×12×12 k-mesh, light settings) to 8 s (6 atoms, 864 k-points, spin-polarised, light settings) on 4 vCPUs (AMD EPYC), summing to 40 s.", "r²SCAN relaxation (3 atoms, 12×12×12 k-mesh, 8 steps): 6 s on 4 vCPUs (AMD EPYC).", "r²SCAN relaxation (3 atoms, 22×22×22 k-mesh, 5 steps): 6 s on 16 vCPUs (AMD EPYC).", "r²SCAN single point with band energies (3 atoms, 2,000 k-points, bands at 745 k-points): 8 s on 4 vCPUs (AMD EPYC).", "Together these used 5.2 vCPU-minutes."]}}